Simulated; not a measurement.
{"formula": "Tl4PaU3S12", "space_group": "Im-3m", "property": "electric field gradients and quadrupole couplings", "method": {"name": "r²SCAN+rVV10", "program": "dft", "known_error": "In our tests on 74 crystals, none a known magnet or with a U, 83 quadrupole couplings lay typically 10% from the measured ones, but small ones can be far off, and in four salts with nearly degenerate d orbitals Fe's Mössbauer splittings were mostly 1.6 to 3 times too large."}, "notes": ["The gradients are for atoms at rest. Vzz is the tensor's principal value of largest size. A coupling is the size of eQVzz/h, for the isotope's tabulated quadrupole moment Q (Stone, IAEA, INDC(NDS)-0833, 2021). A site's number counts its element's sites in the structure's order.", "Spin–orbit coupling is left out, which can move the gradients at and beside Tl, Pa and U. In our tests it moved some heavy elements' by next to nothing, and Bi's in Bi₂Se₃ by over half.", "We haven't compared a gradient at Tl with measurement, so the known error doesn't cover it.", "The gradients are those of the magnetic state, whose order, uneven filling of the orbitals or slight distortion can give a site a gradient or an asymmetry that the structure's symmetry forbids. Where it makes a site's atoms differ, the largest is given. An NQR line leaves out the hyperfine field of that order, which would split it.", "The remaining notes are on the crystal's structure and ground state.", "Few compounds of Pa have been made, so a missing competing phase is likelier than usual.", "A partly filled 5f shell has several states in r²SCAN, and a calculation can end in one that is up to 0.1 eV per atom above the lowest, with another gap and another ranking of the magnetic orders.", "The ground state's moments on uranium are the spins alone, without the orbital moments that spin–orbit coupling brings. The real moments on uranium, and their order, may be quite different, or they may vanish.", "r²SCAN puts the filled 5f levels of uranium too high and the empty ones too low, so the real gap may be much wider than r²SCAN's.", "The ground state's band edges weren't searched for again with spin–orbit coupling, so its gap with that may be too wide. The ground state's two gaps alone don't show whether spin–orbit coupling has inverted the bands.", "With spin–orbit coupling a gap in r²SCAN+rVV10 is usually too narrow, unless the bands are inverted, so it needn't be nearer the real one than the gap without.", "r²SCAN+rVV10 can choose the wrong magnetic order, or give one to a crystal that really has none."], "caution": "The crystal's structure or ground state is in some doubt; see the notes after the results.", "values": {"sites": {"Tl": {"Vzz_1e21_V_per_m2": 0.24, "asymmetry": 0.0}, "Pa": {"Vzz_1e21_V_per_m2": 0.0}, "U": {"Vzz_1e21_V_per_m2": null}, "S1": {"Vzz_1e21_V_per_m2": -0.7, "asymmetry": 0.0, "Vzz_axis": "along ⟨100⟩ (towards a neighbouring U)", "isotope": "33S", "quadrupole_coupling_size_MHz": 1.17, "highest_NQR_line_MHz": 0.584}, "S2": {"Vzz_1e21_V_per_m2": -1.47, "asymmetry": 0.0, "Vzz_axis": "along ⟨100⟩ (along its bonds to Pa and U)", "isotope": "33S", "quadrupole_coupling_size_MHz": 2.47, "highest_NQR_line_MHz": 1.24}}}, "structure": {"cell": {"a": 10.354}, "sites": [["Tl", "8c", 0.25, 0.25, 0.25], ["Pa", "2a", 0, 0, 0], ["U", "6b", 0, 0.5, 0.5], ["S", "12d", 0.25, 0, 0.5], ["S", "12e", 0.2511, 0, 0]], "relaxed_in": "r²SCAN+rVV10", "starting_structure": "a calculated one from the Alexandria database"}, "ground_state": {"method": "r²SCAN+rVV10", "program": "dft", "energy_above_hull_meV_per_atom": 51, "magnetic_order": "antiferromagnetic", "kind_of_order_is_decided_in_this_method": false}, "notes_on_the_results": {"notes": ["In 10²¹ V/m², Vzz comes out as −3.66 (asymmetry 0.00) at U. That isn't given as a value, since the f shell may be partly filled, and this calculation can't be relied on for which of its orbitals are filled.", "By Löwdin's projections, S1's p orbital along the axis of Vzz holds 1.41 electrons, and the two across it 1.52 each on average; S2's p orbital along the axis of Vzz holds 1.42 electrons, and the two across it 1.52 each on average. These counts move charge from anions to cations, so they compare only between sites with like neighbours, and to about 0.03 electron. In our tests an imbalance of under 0.2 electron followed the gradient poorly.", "The remaining notes are on the crystal's structure and ground state.", "Its orders lie further apart than couplings of spins could put them, mostly by their fillings of the 5f orbitals, so the order is in doubt."]}, "run_times": {"this_property": ["r²SCAN+rVV10 single point with electric field gradients (40 atoms, 54 k-points, spin-polarised): 74 s on 16 vCPUs (Intel Xeon).", "r²SCAN+rVV10 single point (40 atoms, 54 k-points, spin-polarised): 91 s on 16 vCPUs (Intel Xeon).", "Together these used 44 vCPU-minutes."]}}